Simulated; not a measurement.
{"formula": "Ba4Co6F19", "space_group": "C2", "property": "band gap", "method": {"name": "HSE06, without phonons or spin–orbit coupling", "program": "dft", "known_error": "In our tests on 44 magnetic insulators of 3d metals, HSE06 missed the measured gap, mostly an edge of absorption, by 0.7 eV on average, and was usually too wide."}, "notes": ["The least direct gap is taken within one spin.", "Coordinates of k are in the reciprocal axes of the conventional cell.", "The remaining notes are on the crystal's structure and ground state.", "r²SCAN+U can choose the wrong magnetic order, or give one to a crystal that really has none.", "With a U, an order of the d orbitals can distort a crystal far more than it really does."], "caution": "The crystal's structure or ground state is in some doubt; see the notes after the results.", "structure": {"cell": {"a": 13.313, "b": 9.456, "c": 9.352, "beta": 134.47}, "sites": [["Ba", "4c", 0.1666, 0, 0.5], ["Ba", "4c", 0.1667, 0.3332, 0.8343], ["Co", "2a", 0, 0.0038, 0], ["Co", "2a", 0, 0.327, 0], ["Co", "4c", 0.0019, 0.6704, 0.1402], ["Co", "4c", 0.1579, 0.6666, 0.6569], ["F", "2b", 0, 0.1677, 0.5], ["F", "2b", 0, 0.5162, 0.5], ["F", "2b", 0, 0.817, 0.5], ["F", "4c", 0.0003, 0.1661, 0.1484], ["F", "4c", 0.0415, 0.453, 0.2088], ["F", "4c", 0.0468, 0.8844, 0.8754], ["F", "4c", 0.1662, 0.6283, 0.8764], ["F", "4c", 0.1691, 0.7097, 0.4565], ["F", "4c", 0.1758, 0.6591, 0.174], ["F", "4c", 0.2115, 0.3342, 0.171], ["F", "4c", 0.2119, 0.9976, 0.254]], "relaxed_in": "r²SCAN+U (U = 2.3 eV on Co)", "starting_structure": "a calculated one from the Alexandria database"}, "values": {"band_gap_eV": 2.03, "gap_type": "between opposite spins", "valence_top_at": "zone-boundary point k = (1, 0, 0)", "conduction_bottom_at": "Γ", "least_direct_gap_eV": 2.09, "least_direct_gap_at": "zone-boundary point k = (0.5, 0.5, 0)", "sizes_of_the_largest_moments_within_atomic_spheres_μB": {"Co": 2.64}}, "ground_state": {"method": "r²SCAN+U", "program": "dft", "energy_above_hull_meV_per_atom": 48, "band_gap_eV": 1.29, "magnetic_order": "ferrimagnetic"}, "notes_on_the_results": {"notes": ["The valence top is in the majority spin, and the conduction bottom in the other.", "The remaining notes are on the crystal's structure and ground state.", "The crystal's relaxation began in space group I23 with 29 atoms in the primitive cell, and didn't keep that symmetry.", "The lowest calculated mixture of competing phases rests on the fitted energy of Co, with which that metal's compounds are usually off by 0.1 eV for each of its atoms, and seldom by over 0.3. Alloys and other metal-rich compounds of Co are left out in r²SCAN+U, and one of them might lower the mixture."]}, "run_times": {"this_property": ["HSE06 single point with band energies (29 atoms, 3×3×3 k-mesh, bands at 5 k-points, spin-polarised): 3.6 min on 16 vCPUs (AMD EPYC)."]}}